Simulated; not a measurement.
{"formula": "TiC", "space_group": "Fm-3m", "property": "relaxed structure and ground state", "method": {"name": "PBE", "program": "VASP 6.6.1", "in_general": "The crystal is relaxed with density functional theory in VASP, a plane-wave PAW code, using PBE, a GGA functional, with spin. DFT starts from a learned potential's guess (PET-MAD or PET-OMat) where that lies near the starting structure, and from the starting structure too where the guess goes far. A few collinear magnetic orders are tried wherever a moment survives, and the relaxation keeps the starting symmetry unless such an order lowers it. All this is at 0 K, for perfectly ordered crystals, without zero-point energy, spin–orbit coupling, a Hubbard U or long-range dispersion forces. VASP gives the energies, forces and stresses, and our own optimiser moves the atoms and the cell, with the stress corrected for the finite cutoff."}, "structure": {"cell": {"a": 4.333}, "sites": [["Ti", "4a", 0, 0, 0], ["C", "4b", 0.5, 0.5, 0.5]], "relaxed_in": "PBE", "starting_structure": "a measured one from the Crystallography Open Database", "before_relaxation": {"space_group": "Fm-3m", "cell": {"a": 4.328}, "sites": [["Ti", "4a", 0, 0, 0], ["C", "4b", 0.5, 0.5, 0.5]]}}, "values": {"volume_Å3_per_atom": 10.17, "density_g_per_cm3": 4.89, "formation_energy_eV_per_atom": -0.83, "band_gap_eV": 0.0, "magnetic_order": "none"}, "measured": ["Measured at an unlisted temperature: a = 4.328 Å (Acta Chemica Scandinavica A 32, 89, 1978; COD 9012564). The relaxed volume is 0.3% larger."], "notes_on_the_results": {"notes": ["Relaxed TiC: space group Fm-3m, 2 atoms in the primitive cell, 10.17 Å³ per atom, 4.89 g/cm³", "Neighbours: Ti has 6 C at 2.17 Å and 12 Ti at 3.06 Å [TiC₆ octahedron]. C has 6 Ti at 2.17 Å.", "Formation energy: −0.830 eV per atom, from hcp Ti (space group P6_3/mmc) and graphite (space group P6_3/mmc).", "Magnetism: no moments. No lower state came from starting with parallel spins.", "Band gap (PBE): none, so it is a metal. Its electrons could fill whole bands, but these overlap the next by at least 1.09 eV. The density of states at the Fermi level, averaged over about 0.1 eV, is 0.15 per eV per atom."]}, "run_times": {"this_calculation": ["VASP, PBE single point, 3 runs (2 atoms, light settings): from 6 s (12×12×12 k-mesh) to 14 s (12×12×12 k-mesh, spin-polarised) on 16 vCPUs (AMD EPYC), summing to 30 s.", "The learned potential PET-OMat, finite-difference Hessian to precondition DFT's relaxation, 2 runs (2 atoms): 10 to 12 s each on 4 vCPUs.", "VASP, PBE relaxation, 2 runs (2 atoms, 2 steps): 14 s (13×13×13 k-mesh) and 14 s (17×17×17 k-mesh) on 16 vCPUs (AMD EPYC).", "VASP, PBE single point with band energies (2 atoms, 13×13×13 k-mesh, bands at 177 k-points): 13 s on 16 vCPUs (AMD EPYC).", "Together these used 20 vCPU-minutes."]}}